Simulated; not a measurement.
{"formula": "Fe2Pt", "space_group": "C2/m", "property": "Bader charges", "method": {"name": "r²SCAN, with Bader's analysis of the density", "program": "our DFT code", "known_error": "In our tests on over 100 crystals, our DFT code's and VASP's mean charges of an element differed by 0.01 e in the median, and by about 0.3 e at most, in perchlorates, where our DFT code's match a calculation with all the electrons."}, "notes": ["Sites are numbered by element in the order of the structure's list, and are given only where an element's atoms differ by 0.05 e or more.", "A Bader charge is not an oxidation state: in a salt it's usually smaller, and in an alloy it also counts how the atoms share the space.", "Our own script averages the atoms' charges, and gives any maximum of the density on a bond between two like atoms of a non-metal or metalloid to those atoms.", "Electrons between the atoms, as in an electride, count as an atom's unless the density has a maximum there.", "The values leave out spin–orbit coupling.", "The remaining notes are on the crystal's structure and ground state.", "r²SCAN puts the magnetic metals Cr, Fe and Co too low in energy beside many of their compounds, so one that has been made can seem unstable, most of all where that element is among its competing phases.", "r²SCAN can give a metal moments that are too large, or that the real one lacks, and can choose the wrong order."], "caution": "The crystal's structure or ground state is in some doubt; see the notes after the results.", "structure": {"cell": {"a": 8.542, "b": 3.619, "c": 5.457, "beta": 107.37}, "sites": [["Fe", "2a", 0, 0, 0], ["Fe", "2c", 0, 0, 0.5], ["Fe", "4i", 0.3349, 0, 0.1695], ["Pt", "4i", 0.3376, 0, 0.6781]], "relaxed_in": "r²SCAN", "starting_structure": "a calculated one from the Alexandria database"}, "values": {"mean_charges_e": {"Fe": 0.53, "Pt": -1.05}, "charges_of_unlike_sites_e": {"Fe1": 0.46, "Fe2": 0.59, "Fe3": 0.53}, "mean_basin_volumes_Å3": {"Fe": 10.8, "Pt": 18.6}}, "ground_state": {"method": "r²SCAN", "program": "our DFT code", "energy_above_hull_meV_per_atom": 43, "magnetic_order": "ferromagnetic"}, "notes_on_the_results": {"notes": ["The remaining notes are on the crystal's structure and ground state.", "The crystal's relaxation moved far from the starting structure.", "Another structure of this formula, one from Alexandria in space group I4_1/amd, lies 9 meV per atom below the crystal."]}, "run_times": {"this_property": ["Our DFT code, r²SCAN single point with Bader charges (6 atoms, 1,323 k-points, spin-polarised): 59 s on 16 vCPUs (Intel Xeon)."]}}